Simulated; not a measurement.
{"material": "amorphous Si₆₀Y₄₀ oxide", "family": "silicate glasses and oxynitrides", "design": {"base": "Si", "second": "Y", "second_percent": 40, "third": null, "third_percent": 0, "fourth": null, "fourth_percent": 0, "nitrogen": 0}, "nominal_atomic_percent": {"O": 64.29, "Si": 21.43, "Y": 14.29}, "method": "One cell of this glass, which learned potentials quenched from the melt and DFT then relaxed. One cell's values scatter about the glass's. Springs kept the hot anions from pairing. So fast a quench leaves more disorder than a real glass has, and the composition may really crystallise or unmix. VASP then calculated the cells in r²SCAN+rVV10 at one k-point, without spin. A cell counts as relaxed if no force is over 0.15 eV/Å. A learned potential proposes how the ions follow a strain or a field, and directions in which it slides are pinned. That can leave one cell's modulus a fifth too high. The moduli are Voigt's averages, an upper bound. Neighbours are counted within 1.32 times the cation's usual distance to its three nearest anions, and their means are over the cations. The mean bond length averages each kind of bond's median. The formation energy is from the elements' crystals and molecules, whose runs had their own cutoff and k-meshes, with no correction. The electrons' responses are plain r²SCAN's. The spectrum is of independent electrons on a finer mesh, with the empty bands raised by HSE06's shift. Tauc's line is fitted where α is 30,000 to 200,000 per cm, and no gap is given where it ends well below the cells' lowest transitions. The index is at 633 nm, from ε∞ in a finite field, with that spectrum's dispersion.", "check_against_measurements": {"summary": "Against measurements on dense films and bulk glasses of oxides and oxynitrides, this method's mean error, and its root-mean-square error in a change, were: density 1% low and 5% (45 cases); Young's modulus 18% low and 21% (29 cases); index 1% high and 3% (34 cases); dielectric constant κ 3% low and 37% (76 cases); Tauc gap 13% low and 23% (31 cases, and 1 with no value). Over amorphous materials of all sorts, they were 1% high and 2% for 50 bond lengths, and 1% high and 13% for 53 coordination numbers. No formation energy or thermal conductivity was compared.", "properties": {"density": {"bar": "met", "least_change_taken_as_resolved": "12%"}, "Young's modulus": {"bar": "missed, with an error in a change of 21% (23% among films), against a bar of 11% and 64% for predicting no change", "least_change_taken_as_resolved": "26%"}, "refractive index": {"bar": "missed, with an error in a change of 4.1% among films, against a bar of 3.5% and 19% for predicting no change", "least_change_taken_as_resolved": "7%"}, "dielectric constant κ": {"bar": "missed, with an error in a change of 37% (45% among films), against a bar of 15% and 90% for predicting no change", "least_change_taken_as_resolved": "45%"}, "Tauc gap": {"bar": "missed, with an error in a change of 23%, against a bar of 9% and 39% for predicting no change", "least_change_taken_as_resolved": "26%"}, "mean bond length": {"bar": "missed, with an error in a change of 2.7% among films, against a bar of 2% and 22% for predicting no change", "least_change_taken_as_resolved": "4%"}, "mean coordination number": {"bar": "missed, with an error in a change of 13% (15% among films), against a bar of 10% and 69% for predicting no change", "least_change_taken_as_resolved": "17%"}}}, "atoms_in_the_cell": {"O": 63, "Si": 21, "Y": 14}, "density_g_per_cm3": 3.658, "youngs_modulus_gpa": 76.874, "mean_coordination": 4.914, "mean_bond_length_angstrom": 1.981, "formation_energy_ev_per_atom": -3.344, "static_dielectric_constant": 9.876, "refractive_index": 1.711, "tauc_gap_ev": 6.548, "bulk_modulus_gpa": 73.018, "shear_modulus_gpa": 29.019, "electronic_dielectric_constant": 2.876, "hse06_gap_between_levels_at_gamma_ev": 5.895, "failures": [], "structure_from_the_learned_potential": {"cubic_cell_side_angstrom": 10.922, "positions_angstrom": {"O": [[2.432, 6.539, 1.231], [8.797, 1.323, 8.493], [9.236, 3.155, 10.189], [8.942, 6.575, 8.834], [6.847, 3.176, 1.207], [10.35, 3.693, 5.11], [1.338, 6.567, 9.435], [6.734, 2.843, 9.023], [10.712, 0.258, 6.638], [3.267, 6.349, 3.729], [3.64, 1.171, 5.224], [6.863, 1.352, 6.655], [2.009, 8.607, 2.975], [3.292, 2.873, 3.134], [8.384, 9.197, 2.141], [8.815, 4.021, 7.808], [8.915, 10.493, 4.553], [4.727, 4.101, 0.241], [1.1, 1.751, 4.259], [1.808, 0.637, 8.479], [9.776, 5.574, 0.055], [4.946, 6.735, 10.889], [1.22, 2.696, 1.705], [6.296, 7.32, 3.865], [7.17, 5.277, 10.446], [1.365, 3.983, 10.425], [6.415, 5.409, 6.588], [8.534, 5.538, 4.533], [2.095, 9.939, 5.655], [5.729, 9.744, 4.781], [1.144, 8.729, 7.827], [9.562, 9.831, 10.655], [6.698, 10.634, 8.772], [8.104, 7.591, 0.268], [5.176, 3.363, 5.062], [7.894, 3.153, 4.09], [2.896, 1.864, 10.631], [1.931, 4.701, 5.437], [2.592, 0.479, 2.376], [5.919, 7.405, 8.47], [10.531, 10.814, 2.425], [6.256, 5.546, 1.994], [1.381, 9.271, 10.221], [0.294, 1.328, 10.685], [5.298, 1.385, 3.297], [4.197, 0.01, 9.399], [10.583, 7.984, 1.335], [4.313, 5.38, 8.034], [6.008, 0.594, 0.328], [8.523, 10.132, 7.091], [3.718, 2.302, 8.067], [5.619, 9.087, 10.511], [7.538, 7.994, 6.023], [1.912, 7.322, 5.74], [9.749, 4.144, 2.521], [3.449, 7.96, 9.178], [0.618, 6.129, 3.709], [4.3, 8.402, 2.278], [8.106, 0.839, 2.531], [10.537, 8.743, 5.76], [4.925, 7.485, 6.084], [0.818, 3.266, 7.334], [10.781, 5.651, 6.852]], "Si": [[9.06, 10.521, 2.884], [4.986, 7.822, 9.719], [1.373, 2.464, 0.09], [6.235, 4.596, 0.667], [9.703, 10.125, 5.97], [4.306, 2.266, 4.274], [8.473, 6.232, 10.31], [1.795, 8.105, 9.195], [5.674, 10.639, 9.99], [6.184, 8.233, 5.223], [8.331, 2.915, 8.873], [9.247, 8.684, 0.779], [3.168, 1.208, 9.088], [7.651, 0.432, 7.72], [9.216, 4.137, 4.066], [1.905, 6.127, 4.643], [1.925, 1.888, 2.943], [3.021, 7.414, 2.48], [0.492, 4.327, 6.163], [1.224, 8.691, 6.186], [5.314, 6.437, 7.283]], "Y": [[1.666, 1.362, 6.328], [3.591, 10.052, 4.047], [6.252, 7.755, 1.728], [1.131, 9.808, 1.385], [8.626, 6.261, 6.688], [8.932, 2.512, 1.3], [7.087, 1.129, 4.5], [0.277, 5.853, 1.656], [10.745, 10.805, 9.053], [6.4, 5.122, 4.19], [4.834, 2.063, 1.201], [5.469, 3.351, 7.405], [3.216, 5.472, 10.167], [10.682, 4.816, 8.963]]}}, "structure_relaxed_by_dft": {"cubic_cell_side_angstrom": 10.887, "positions_angstrom": {"O": [[2.406, 6.522, 1.286], [8.671, 1.332, 8.48], [9.105, 3.296, 10.037], [8.906, 6.549, 8.758], [6.883, 3.181, 1.139], [10.308, 3.611, 5.056], [1.394, 6.551, 9.425], [6.603, 2.864, 8.945], [10.736, 0.217, 6.692], [3.322, 6.211, 3.783], [3.719, 1.146, 5.146], [6.822, 1.372, 6.571], [2.008, 8.463, 3.165], [3.153, 2.812, 3.072], [8.361, 9.2, 2.143], [8.67, 4.005, 7.628], [8.963, 10.478, 4.542], [4.727, 4.07, 0.237], [1.111, 1.565, 4.328], [1.952, 0.488, 8.56], [9.673, 5.614, 0.059], [4.844, 6.789, 10.844], [1.018, 2.492, 1.77], [6.279, 7.306, 3.844], [7.068, 5.333, 10.347], [1.191, 4.131, 10.655], [6.337, 5.448, 6.512], [8.531, 5.511, 4.451], [2.166, 9.841, 5.717], [5.802, 9.763, 4.697], [1.08, 8.666, 7.816], [9.48, 9.82, 10.587], [6.534, 10.57, 8.59], [8.031, 7.625, 0.228], [5.064, 3.418, 4.957], [7.784, 3.155, 4.154], [2.753, 2.079, 10.6], [1.934, 4.563, 5.476], [2.575, 0.351, 2.388], [5.898, 7.426, 8.451], [10.571, 10.701, 2.354], [6.232, 5.557, 1.951], [1.335, 9.228, 10.232], [0.122, 1.525, 10.507], [5.296, 1.473, 3.136], [4.385, 0.466, 9.898], [10.511, 7.919, 1.333], [4.26, 5.433, 7.999], [6.543, 0.579, 0.332], [8.499, 10.113, 7.046], [3.677, 2.289, 8.015], [5.587, 9.126, 10.503], [7.562, 7.989, 5.984], [1.905, 7.199, 5.765], [9.657, 4.019, 2.467], [3.445, 8.135, 9.078], [0.68, 5.98, 3.683], [4.252, 8.356, 2.309], [8.198, 0.894, 2.56], [10.54, 8.702, 5.704], [4.916, 7.592, 6.069], [0.756, 3.144, 7.351], [10.749, 5.555, 6.826]], "Si": [[9.104, 10.498, 2.883], [4.94, 7.875, 9.672], [1.233, 2.546, 0.157], [6.234, 4.589, 0.64], [9.716, 10.087, 5.963], [4.264, 2.282, 4.144], [8.39, 6.262, 10.239], [1.791, 8.103, 9.172], [5.876, 10.664, 10.033], [6.214, 8.244, 5.185], [8.204, 2.947, 8.747], [9.202, 8.678, 0.77], [3.176, 1.304, 9.172], [7.586, 0.434, 7.636], [9.153, 4.059, 4.024], [1.926, 5.988, 4.674], [1.855, 1.739, 2.957], [3.023, 7.309, 2.577], [0.462, 4.199, 6.158], [1.243, 8.596, 6.181], [5.269, 6.489, 7.245]], "Y": [[1.776, 1.27, 6.374], [3.607, 9.966, 4.081], [6.221, 7.761, 1.719], [1.212, 9.562, 1.48], [8.604, 6.205, 6.603], [8.959, 2.408, 1.123], [7.027, 1.091, 4.429], [0.244, 5.73, 1.633], [10.727, 10.775, 9.049], [6.369, 5.097, 4.133], [4.979, 1.948, 0.975], [5.394, 3.391, 7.282], [3.201, 5.436, 10.211], [10.589, 4.818, 8.95]]}}, "run_times": ["melt and quench on the learned potential PET-MAD-S 1.6 (with VASP's single points, to correct its pressure), 6 runs (98 atoms): 3,330 to 7,693 s each on 4 vCPUs (AMD EPYC, Intel Xeon).", "r²SCAN+rVV10 relaxation in VASP, 6 runs (98 atoms): 235 to 2,274 s each on 16 vCPUs (AMD EPYC, Intel Xeon).", "r²SCAN response to a field in VASP, 4 runs (98 atoms): 1,045 to 2,505 s each on 16 vCPUs (AMD EPYC).", "r²SCAN+rVV10 force constants in VASP, 4 runs (98 atoms): 456 to 819 s each on 16 vCPUs (AMD EPYC, Intel Xeon).", "r²SCAN+rVV10 elastic constants in VASP, 5 runs (98 atoms): 808 to 1,265 s each on 16 vCPUs (AMD EPYC, Intel Xeon).", "HSE06 levels in VASP, 4 runs (98 atoms): 163 to 235 s each on 16 vCPUs (AMD EPYC, Intel Xeon).", "r²SCAN optical spectrum in VASP, 4 runs (98 atoms): 600 to 787 s each on 16 vCPUs (AMD EPYC).", "r²SCAN+rVV10 elastic constants in VASP, with no result: 1,399 s on 16 vCPUs (AMD EPYC)."]}